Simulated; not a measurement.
{"material": "amorphous Si₇₂Ca₁₇Y₁₁ oxynitride with 20% N", "nominal_atomic_percent": {"Ca": 6.5, "N": 12.35, "O": 49.39, "Si": 27.55, "Y": 4.21}, "how_its_cells_were_made": "The learned potential PET-MAD-S 1.6 cooled 6 melts of about 99 atoms (starting temperature 3800 to 4300 K) at 83 to 95 K/ps, with its pressure corrected to DFT's, to 45% of their starting temperature, and then to 300 K in a few ps. VASP, in r²SCAN+rVV10 without spin, then relaxed each glass's atoms and volume at 0 K. Springs kept the hot anions from pairing. So fast a quench leaves more disorder than a real glass has, and the composition may really crystallise or unmix.", "cell": "Number 1 of 6. One cell's values scatter about the glass's.", "atoms_in_the_cell": {"Ca": 6, "N": 12, "O": 48, "Si": 27, "Y": 4}, "structure": {"method": "A learned potential's quench, last relaxed in r²SCAN+rVV10 by our DFT code.", "cubic_cell_side_angstrom": 10.737, "positions_angstrom": {"Ca": [[4.64, 10.53, 8.99], [6.64, 2.29, 2.14], [10.19, 8.3, 6.8], [0.33, 0.13, 8.72], [9.48, 2.58, 7.46], [2.71, 6.3, 5.18]], "N": [[8.79, 7.34, 2.41], [9.61, 5.82, 4.76], [4.57, 9.05, 0.36], [5.34, 4.46, 9.3], [8.68, 0.52, 8.73], [6.28, 1.79, 9.39], [3.68, 4.17, 4.88], [3.35, 2.36, 2.65], [1.48, 4.04, 1.24], [2.71, 2.94, 7.27], [5.62, 3.21, 6.82], [5.82, 6.4, 0.77]], "O": [[10.01, 1.4, 2.92], [2.43, 8.95, 5.22], [0.5, 2.47, 8.81], [10.18, 8.57, 4.47], [4.28, 6.89, 9.31], [9.01, 10.28, 6.2], [7.67, 1.62, 6.5], [9.17, 5.83, 7.29], [3.07, 0.22, 7.0], [6.86, 3.96, 0.7], [8.15, 3.61, 5.19], [9.72, 4.25, 2.71], [6.9, 10.43, 0.04], [6.17, 2.11, 4.24], [7.37, 5.11, 3.15], [8.32, 8.28, 7.94], [10.38, 5.52, 0.08], [2.79, 2.05, 0.08], [6.4, 8.2, 9.5], [4.09, 8.64, 7.23], [2.08, 6.54, 0.53], [4.19, 4.19, 0.96], [6.44, 10.22, 7.25], [3.9, 5.38, 7.13], [5.09, 0.66, 1.61], [0.44, 8.33, 1.49], [4.72, 7.86, 4.5], [6.46, 9.24, 2.38], [0.58, 1.09, 6.45], [1.04, 6.09, 2.91], [9.0, 8.31, 10.62], [8.02, 6.22, 9.56], [0.32, 0.79, 0.42], [7.73, 3.92, 8.27], [0.86, 6.59, 6.34], [1.75, 4.79, 9.23], [7.64, 7.66, 4.83], [8.52, 1.55, 0.6], [1.26, 3.68, 3.9], [2.31, 10.56, 9.72], [2.5, 1.62, 4.9], [9.31, 10.03, 1.81], [1.29, 9.15, 7.54], [3.97, 10.36, 3.68], [2.42, 0.04, 1.72], [2.75, 7.98, 2.82], [0.32, 4.14, 6.88], [6.38, 6.16, 7.52]], "Si": [[2.96, 3.19, 1.21], [4.89, 5.77, 8.36], [1.38, 3.61, 8.15], [7.61, 0.94, 9.98], [9.76, 0.82, 1.44], [8.64, 4.64, 4.01], [1.97, 0.63, 0.28], [5.77, 9.92, 1.11], [10.43, 5.53, 6.25], [4.02, 3.83, 6.46], [3.52, 8.85, 3.99], [6.76, 2.64, 5.59], [7.91, 0.16, 7.25], [7.83, 5.53, 8.1], [2.17, 1.48, 6.47], [3.7, 0.68, 2.48], [9.11, 7.41, 4.1], [7.97, 7.91, 9.44], [2.77, 3.02, 4.11], [1.21, 5.23, 10.72], [9.55, 8.48, 1.43], [5.54, 4.78, 0.27], [5.17, 7.64, 10.5], [1.6, 7.28, 1.89], [0.64, 4.49, 2.66], [6.19, 3.17, 8.51], [2.7, 9.34, 6.84]], "Y": [[10.37, 0.04, 4.6], [8.45, 5.45, 1.01], [6.21, 8.28, 6.5], [6.33, 7.23, 2.96]]}}, "density": {"method": "The volume that VASP's r²SCAN+rVV10 gave after the learned potential's quench.", "known_error": "It was 4% from the measured density (root mean square) in 45 oxide glasses and dense films.", "g_per_cm3": 3.07}, "thermal_conductivity": {"method": "Calculated by the harmonic theory of Allen and Feldman, in r²SCAN+rVV10 without spin, by our plane-wave PAW DFT code. That relaxed the cell's atoms again at its volume, to 0.003 eV/Å, and found its force constants by perturbation theory, at 500 eV and Γ. They were interpolated to 4×4×4 wavevectors, with the long-ranged forces of the Born charges. A mode's diffusivity sums its couplings to the others by the heat flux, and we gave that sum's delta function a Gaussian's standard deviation of 1.5 meV, which is four spacings of the lower half of the modes. The modes have Bose–Einstein statistics, and the structure is frozen at every temperature. Anharmonicity, the long free paths of sound waves, any electrons' heat and a film's interfaces are left out.", "known_error": "It usually reads low, and it failed its check on films. For about 55 bulk oxide glasses at room temperature, it gave a median 0.8 of the measured value, and 0.65 to 1.1 for eight in ten. About a quarter of those were measured as diffusivities, which we multiplied by our own heat capacities. For 19 oxide and nitride films the median was 0.8 too, but that range was 0.5 to 1.6, and it predicted the changes between one laboratory's films no better than assuming none. In–Zn and In–Ga–Zn oxides read 0.45 to 0.75, and no oxide of Hf or Zr could be checked. Other temperatures are nearly unchecked, and the cold values can be much lower still, as Si₃N₄'s was at 100 K.", "at_300_k_w_per_m_k": 0.854, "along_x_y_and_z_at_300_k_w_per_m_k": [0.807, 0.887, 0.866], "by_temperature_w_per_m_k": {"100 K": 0.4, "150 K": 0.571, "200 K": 0.694, "250 K": 0.785, "300 K": 0.854, "400 K": 0.947, "500 K": 1.01, "600 K": 1.04}}, "dielectric_response": {"method": "Perturbation theory in r²SCAN+rVV10 by our DFT code, on a shifted 2×2×2 mesh, with the ions' part from the harmonic modes at Γ. One soft mode can dominate that part in a cell.", "known_error": "These weren't themselves checked against measurements. In 356 oxide cells both constants were a median 2% above those of a method in VASP, whose static constant erred by about 25% against measured oxides. That one was 1.6 to 1.8 times too high for five of nine films with much La or Zr, and only 0.4 to 0.6 of the four highest measured constants, those of Nb₂O₅, SrTa₂O₆, LaLuO₃ and a bismuth borate.", "electronic_dielectric_constant": 2.95, "static_dielectric_constant": 8.87, "mean_born_charges_e": {"Ca": 2.41, "N": -2.16, "O": -1.87, "Si": 3.21, "Y": 3.57}}, "run_times": ["r²SCAN+rVV10 relaxation, perturbation theory with a field and Allen–Feldman sums in our DFT code (97 atoms): 417 s on 16 vCPUs (AMD EPYC)."]}